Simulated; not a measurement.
{"formula": "EuGdH4", "space_group": "P4/mmm", "property": "plasma frequency and Fermi velocity", "method": {"name": "r²SCAN", "program": "The DFT code and BoltzTraP2 26.3.1", "known_error": "In our tests on 28 metals, its plasma frequencies missed the measured ones by 13% in the median and were mostly too high, most of all in the magnets Fe and FeSn, at 1.7 and 2.6 times the measured."}, "notes": ["BoltzTraP2 interpolated the bands from 245 irreducible k-points. The sums over the Fermi surface are at 300 K, without spin–orbit coupling. The plasma frequency is Drude's, unscreened. All electrons are taken to have one mean free path λ, which isn't calculated. Correlations that make electrons heavier are left out.", "These are the figures of the magnetic order that is given, and can change much with that order.", "The remaining notes are on the crystal's structure and ground state.", "r²SCAN puts Eu's filled 4f levels too high, which narrows the gap of a compound of divalent Eu or closes it, and its volume can be 5% too small.", "r²SCAN can choose the wrong magnetic order in a metal."], "values": {"plasma_frequency_eV": 3.02, "rms_fermi_velocity_1e5_m_per_s": 3.68, "resistivity_times_mean_free_path_1e-16_ohm_m2": 20.8, "lowest_plasma_frequency_eV": 2.98, "highest_plasma_frequency_eV": 3.09, "resistivity_times_mean_free_path_along_best_axis_1e-16_ohm_m2": 20.7, "resistivity_times_mean_free_path_along_worst_axis_1e-16_ohm_m2": 20.9, "spin_polarisation_of_current_percent": 10}, "structure": {"cell": {"a": 3.827, "c": 5.48}, "sites": [["Eu", "1a", 0, 0, 0], ["Gd", "1d", 0.5, 0.5, 0.5], ["H", "4i", 0, 0.5, 0.2672]], "relaxed_in": "r²SCAN", "starting_structure": "a calculated one, made by putting other elements into a structure from the Materials Project or the Crystallography Open Database and relaxing it with the learned potential PET-OMat"}, "ground_state": {"method": "r²SCAN", "program": "dft", "energy_above_hull_meV_per_atom": 18, "magnetic_order": "ferromagnetic"}, "notes_on_the_results": {"notes": ["The plasma frequency is 2.98 eV in the ab plane and 3.09 along c, with a root mean square of 3.02.", "The resistivity times λ is 20.7 × 10⁻¹⁶ Ω m² in the ab plane and 20.9 along c, with a harmonic mean of 20.8.", "The mean plasma frequency is 2.23 eV for the majority spin and 2.03 eV for the minority spin, which add in squares. In these sums the two spins have 0.26 and 0.08 states per eV and atom, with root-mean-square velocities of 3.11 and 5.09 × 10⁵ m/s. With one relaxation time, the current's spin polarisation is 10%, in favour of the majority spin."]}, "run_times": {"this_property": ["r²SCAN single point with band energies, 3 runs (6 atoms, 2,048 k-points, spin-polarised): from 12 s (bands at 100 k-points) to 18 s (bands at 320 k-points) on 16 vCPUs (Intel Xeon), summing to 46 s.", "BoltzTraP2, band interpolation and Boltzmann transport, 2 runs (6 atoms, 11 bands): 11 s (100 irreducible k-points) and 13 s (245 irreducible k-points) on 4 vCPUs (AMD EPYC).", "Together these used 14 vCPU-minutes."]}}